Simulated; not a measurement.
{"formula": "MgCd4Se5", "space_group": "R3m", "property": "relaxed structure and formation energy", "method": {"name": "r²SCAN+rVV10", "program": "dft", "known_error": "On compounds with a large volume per atom in our tests, it missed measured formation enthalpies by 0.06 eV per atom and volumes by 1.7% on average. Its competing phases and elements may have used any of our builds. Put on one zero, their energies agreed within 0.13 meV per atom in nine of ten, but about one magnetic run in fifty ended in another state."}, "notes": ["A learned potential took the relaxation's first steps, and DFT finished it. No distortion of lower symmetry was looked for, except any that an order of spins or orbitals brings, so the crystal may be unstable against one.", "The hull is built from a list of measured and predicted phases of these elements, in the same method. Most of those were relaxed by a learned potential and then loosely by DFT, which in a few left the potential's cell as it was.", "A label such as Cd1 counts that element's sites, in the structure's order.", "The formation energy is relative to hcp Mg, hcp Cd and trigonal Se.", "Our list of phases has no other structure of this formula, so none was compared.", "The gap in r²SCAN+rVV10 is typically 20 to 30% too narrow, by our tests."], "structure": {"cell": {"a": 4.292, "c": 52.504}, "sites": [["Mg", "3a", 0, 0, 0], ["Cd", "3a", 0, 0, 0.1998], ["Cd", "3a", 0, 0, 0.3982], ["Cd", "3a", 0, 0, 0.6005], ["Cd", "3a", 0, 0, 0.7991], ["Se", "3a", 0, 0, 0.1495], ["Se", "3a", 0, 0, 0.3478], ["Se", "3a", 0, 0, 0.5503], ["Se", "3a", 0, 0, 0.7488], ["Se", "3a", 0, 0, 0.9512]], "relaxed_in": "r²SCAN+rVV10", "before_relaxation": {"source": "a calculated one from the Alexandria database", "space_group": "R3m", "cell": {"a": 4.356, "c": 53.289}, "sites": [["Mg", "3a", 0, 0, 0], ["Cd", "3a", 0, 0, 0.1999], ["Cd", "3a", 0, 0, 0.398], ["Cd", "3a", 0, 0, 0.6007], ["Cd", "3a", 0, 0, 0.799], ["Se", "3a", 0, 0, 0.1495], ["Se", "3a", 0, 0, 0.3476], ["Se", "3a", 0, 0, 0.5504], ["Se", "3a", 0, 0, 0.7487], ["Se", "3a", 0, 0, 0.9513]]}}, "values": {"formation_energy_eV_per_atom": -0.869, "energy_above_hull_meV_per_atom": 7, "cohesive_energy_eV_per_atom": 2.93, "band_gap_eV": 1.28, "gap_is_direct": true, "least_direct_gap_eV": 1.28, "density_g_per_cm3": 5.17, "volume_Å3_per_atom": 27.91, "magnetic_order": "none", "dimensions_of_bonding": 3, "is_polar": true, "nearest_neighbours_Å": {"Mg–Se": 2.56, "Cd–Se": 2.64}, "neighbours": {"Mg": "4 Se (1 at 2.56 and 3 at 2.59 Å) [MgSe₄ tetrahedron]", "Cd1, Cd2, Cd3 and Cd4": "4 Se at 2.64 to 2.65 Å [CdSe₄ tetrahedron]", "Se1, Se3 and Se4": "4 Cd at 2.64 Å", "Se2": "3 Mg at 2.59 Å and 1 Cd at 2.65 Å", "Se5": "1 Mg at 2.56 Å and 3 Cd at 2.64 Å"}, "lowest_mixture_of_other_formulas": [{"formula": "CdSe", "space_group": "P6_3mc", "share_of_atoms": 0.8, "formation_energy_eV_per_atom": -0.726, "structure_is_from": "the Materials Project"}, {"formula": "MgSe", "space_group": "Fm-3m", "share_of_atoms": 0.2, "formation_energy_eV_per_atom": -1.473, "structure_is_from": "the Materials Project"}], "energy_above_that_mixture_meV_per_atom": 7}, "notes_on_the_results": {"notes": ["Through its 4 Se, Mg shares corners with 6 Mg (Mg–Se–Mg 112°) and 6 Cd. Through their 4 Se, Cd1 and Cd4 each share corners with 12 Cd (Cd–Se–Cd 109 to 110°). Through their 4 Se, Cd2 and Cd3 each share corners with 3 Mg and 9 Cd (Cd–Se–Cd 109 to 110°).", "The relaxed crystal is itself among the listed phases, one from Alexandria.", "No moments survive from a start with parallel spins.", "The band gap is direct, at Γ."]}, "run_times": {"relaxation_and_ground_state": ["The learned potential PET-MAD, first guess at the structure, which DFT may not use (10 atoms): 14 s on 4 vCPUs (AMD EPYC).", "r²SCAN+rVV10 single point, 2 runs (10 atoms): 17 s (169 k-points) and 20 s (49 k-points, spin-polarised) on 4 vCPUs (AMD EPYC).", "r²SCAN+rVV10 relaxation (10 atoms, 49 k-points, 5 steps): 15 s on 4 vCPUs (AMD EPYC).", "r²SCAN+rVV10 single point with band energies, 2 runs (10 atoms, 49 k-points): 8 s (bands at 3 k-points) and 22 s (bands at 28 k-points) on 4 vCPUs (AMD EPYC).", "Together these used 6.4 vCPU-minutes."]}}